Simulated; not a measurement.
{"formula": "Ti3Nb3GeSi2", "space_group": "P-62m", "property": "Bader charges", "method": {"name": "r²SCAN, with Bader's analysis of the density", "program": "our DFT code", "known_error": "In our tests on over 100 crystals, our DFT code's and VASP's mean charges of an element differed by 0.01 e in the median, and by about 0.3 e at most, in perchlorates, where our DFT code's match a calculation with all the electrons."}, "notes": ["A Bader charge is not an oxidation state: in a salt it's usually smaller, and in an alloy it also counts how the atoms share the space.", "Our own script averages the atoms' charges, and gives any maximum of the density on a bond between two like atoms of a non-metal or metalloid to those atoms.", "Electrons between the atoms, as in an electride, count as an atom's unless the density has a maximum there."], "values": {"mean_charges_e": {"Ti": 1.15, "Nb": 0.56, "Ge": -1.83, "Si": -1.66}, "mean_basin_volumes_Å3": {"Ti": 10.7, "Nb": 17.1, "Ge": 20.7, "Si": 20.1}}, "structure": {"cell": {"a": 6.85, "c": 3.557}, "sites": [["Ti", "3f", 0.258, 0, 0], ["Nb", "3g", 0.5824, 0, 0.5], ["Ge", "1b", 0, 0, 0.5], ["Si", "2c", "1/3", "2/3", 0]], "relaxed_in": "r²SCAN", "starting_structure": "a calculated one from the Open Quantum Materials Database"}, "ground_state": {"method": "r²SCAN", "program": "our DFT code", "energy_above_hull_meV_per_atom": 19, "magnetic_order": "none"}, "run_times": {"this_property": ["Our DFT code, r²SCAN single point with Bader charges (9 atoms, 896 k-points): 34 s on 4 vCPUs (AMD EPYC)."]}}